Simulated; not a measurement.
{"formula": "MgHfN2", "space_group": "R-3m", "property": "Bader charges", "method": {"name": "r²SCAN, with Bader's analysis of the density", "program": "our DFT code", "known_error": "In our tests on over 100 crystals, our DFT code's and VASP's mean charges of an element differed by 0.01 e in the median, and by about 0.3 e at most, in perchlorates, where our DFT code's match a calculation with all the electrons."}, "notes": ["A Bader charge is not an oxidation state: in a salt it's usually smaller, and in an alloy it also counts how the atoms share the space.", "Our own script averages the atoms' charges, and gives any maximum of the density on a bond between two like atoms of a non-metal or metalloid to those atoms.", "The values leave out spin–orbit coupling.", "The remaining notes are on the crystal's structure and ground state.", "The gap in r²SCAN is typically 20 to 30% too narrow, by our tests."], "structure": {"cell": {"a": 3.182, "c": 15.351}, "sites": [["Mg", "3a", 0, 0, 0], ["Hf", "3b", 0, 0, 0.5], ["N", "6c", 0, 0, 0.2456]], "relaxed_in": "r²SCAN", "starting_structure": "a calculated one from the Alexandria database"}, "values": {"mean_charges_e": {"Mg": 1.72, "Hf": 2.37, "N": -2.05}, "mean_basin_volumes_Å3": {"Mg": 4.9, "Hf": 10.2, "N": 14.9}}, "ground_state": {"method": "r²SCAN", "program": "our DFT code", "energy_above_hull_meV_per_atom": 13, "magnetic_order": "none"}, "notes_on_the_results": {"notes": ["The remaining notes are on the crystal's structure and ground state.", "The crystal lies 13 meV per atom above another structure of this formula, one built by analogy with a form of MgZrN₂, in space group I4_1/amd."]}, "run_times": {"this_property": ["Our DFT code, r²SCAN single point with Bader charges (4 atoms, 864 k-points): 3 s on 4 vCPUs (AMD EPYC)."]}}